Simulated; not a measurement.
{"formula": "GaAl7O12", "space_group": "R-3", "property": "shifts of the vibrations at Γ with pressure", "method": {"name": "harmonic modes at Γ, from force constants by perturbation theory in r²SCAN, in cells with 2% less and more volume, with the shape and atoms relaxed", "program": "The DFT code, with our own scripts for the modes and their slopes", "known_error": "In our tests on 14 insulators without moments, half of 62 measured slopes, all under 10 cm⁻¹ per GPa, were met within 0.4, and nine in ten within 1.1."}, "notes": ["A Grüneisen parameter is −d ln ν/d ln V, and a slope is that times the frequency over the bulk modulus, both at zero pressure and 0 K.", "Polar modes are taken at their transverse frequencies.", "In our tests, two codes' Grüneisen parameters differed by up to 0.15 for lines above 170 cm⁻¹, and mostly by up to 0.4 for those from 90 to 150, and none under 90 was compared.", "The remaining notes are on the crystal's structure and ground state.", "The gap in r²SCAN is typically 20 to 30% too narrow, by our tests."], "values": {"highest_mode_slope_cm-1_per_GPa": 3.6, "highest_mode_gruneisen_parameter": 1.15, "least_gruneisen_parameter_of_modes_from_50_cm-1": 0.65, "modes": [{"frequency_cm-1": 177, "symmetry": "Ag", "allowed_in": "Raman", "gruneisen_parameter": 1.17, "slope_cm-1_per_GPa": 0.8, "kinetic_energy_and_motion": "Ga 64%, Al 20%, O 16%"}, {"frequency_cm-1": 188, "symmetry": "Eg", "allowed_in": "Raman", "gruneisen_parameter": 1.51, "slope_cm-1_per_GPa": 1.1, "kinetic_energy_and_motion": "Ga 62%, Al 23%, O 16%"}, {"frequency_cm-1": 221, "symmetry": "Au", "allowed_in": "infrared", "gruneisen_parameter": 1.26, "slope_cm-1_per_GPa": 1.1, "kinetic_energy_and_motion": "Ga 73%, Al 16%"}, {"frequency_cm-1": 232, "symmetry": "Eg", "allowed_in": "Raman", "gruneisen_parameter": 0.74, "slope_cm-1_per_GPa": 0.7, "kinetic_energy_and_motion": "Al 53%, O 35%"}, {"frequency_cm-1": 241, "symmetry": "Eu", "allowed_in": "infrared", "gruneisen_parameter": 1.04, "slope_cm-1_per_GPa": 1.0, "kinetic_energy_and_motion": "Ga 65%, Al 21%"}, {"frequency_cm-1": 247, "symmetry": "Ag", "allowed_in": "Raman", "gruneisen_parameter": 1.94, "slope_cm-1_per_GPa": 1.9, "kinetic_energy_and_motion": "Al 67%, O 17%, Ga 16%"}, {"frequency_cm-1": 258, "symmetry": "Ag", "allowed_in": "Raman", "gruneisen_parameter": 0.65, "slope_cm-1_per_GPa": 0.7, "kinetic_energy_and_motion": "Al 62%, O 38%"}, {"frequency_cm-1": 269, "symmetry": "Eg", "allowed_in": "Raman", "gruneisen_parameter": 0.94, "slope_cm-1_per_GPa": 1.0, "kinetic_energy_and_motion": "Al 72%, O 27%"}, {"frequency_cm-1": 291, "symmetry": "Ag", "allowed_in": "Raman", "gruneisen_parameter": 1.48, "slope_cm-1_per_GPa": 1.7, "kinetic_energy_and_motion": "Al 86%"}, {"frequency_cm-1": 312, "symmetry": "Au", "allowed_in": "infrared", "gruneisen_parameter": 0.82, "slope_cm-1_per_GPa": 1.0, "kinetic_energy_and_motion": "Al 68%, O 30%"}, {"frequency_cm-1": 315, "symmetry": "Eu", "allowed_in": "infrared", "gruneisen_parameter": 1.24, "slope_cm-1_per_GPa": 1.5, "kinetic_energy_and_motion": "Al 78%, O 18%"}, {"frequency_cm-1": 329, "symmetry": "Eg", "allowed_in": "Raman", "gruneisen_parameter": 1.05, "slope_cm-1_per_GPa": 1.4, "kinetic_energy_and_motion": "Al 66%, O 26%"}, {"frequency_cm-1": 329, "symmetry": "Ag", "allowed_in": "Raman", "gruneisen_parameter": 1.16, "slope_cm-1_per_GPa": 1.5, "kinetic_energy_and_motion": "Al 78%, O 17%"}, {"frequency_cm-1": 331, "symmetry": "Au", "allowed_in": "infrared", "gruneisen_parameter": 1.15, "slope_cm-1_per_GPa": 1.5, "kinetic_energy_and_motion": "Al 51%, O 48%"}, {"frequency_cm-1": 340, "symmetry": "Eu", "allowed_in": "infrared", "gruneisen_parameter": 1.15, "slope_cm-1_per_GPa": 1.5, "kinetic_energy_and_motion": "Al 69%, O 29%"}, {"frequency_cm-1": 346, "symmetry": "Eu", "allowed_in": "infrared", "gruneisen_parameter": 1.33, "slope_cm-1_per_GPa": 1.8, "kinetic_energy_and_motion": "Al 51%, O 46%"}, {"frequency_cm-1": 358, "symmetry": "Eg", "allowed_in": "Raman", "gruneisen_parameter": 0.95, "slope_cm-1_per_GPa": 1.4, "kinetic_energy_and_motion": "O 61%, Al 39%"}, {"frequency_cm-1": 359, "symmetry": "Ag", "allowed_in": "Raman", "gruneisen_parameter": 0.99, "slope_cm-1_per_GPa": 1.4, "kinetic_energy_and_motion": "O 76%, Al 24%"}, {"frequency_cm-1": 360, "symmetry": "Au", "allowed_in": "infrared", "gruneisen_parameter": 1.23, "slope_cm-1_per_GPa": 1.8, "kinetic_energy_and_motion": "Al 75%, O 25%"}, {"frequency_cm-1": 370, "symmetry": "Eu", "allowed_in": "infrared", "gruneisen_parameter": 1.62, "slope_cm-1_per_GPa": 2.4, "kinetic_energy_and_motion": "Al 71%, O 29%"}, {"frequency_cm-1": 371, "symmetry": "Eg", "allowed_in": "Raman", "gruneisen_parameter": 0.99, "slope_cm-1_per_GPa": 1.4, "kinetic_energy_and_motion": "O 94%"}, {"frequency_cm-1": 376, "symmetry": "Eu", "allowed_in": "infrared", "gruneisen_parameter": 1.7, "slope_cm-1_per_GPa": 2.5, "kinetic_energy_and_motion": "Al 68%, O 32%"}, {"frequency_cm-1": 378, "symmetry": "Au", "allowed_in": "infrared", "gruneisen_parameter": 1.43, "slope_cm-1_per_GPa": 2.1, "kinetic_energy_and_motion": "O 54%, Al 46%"}, {"frequency_cm-1": 383, "symmetry": "Eg", "allowed_in": "Raman", "gruneisen_parameter": 1.26, "slope_cm-1_per_GPa": 1.9, "kinetic_energy_and_motion": "O 83%, Al 16%"}, {"frequency_cm-1": 385, "symmetry": "Ag", "allowed_in": "Raman", "gruneisen_parameter": 1.15, "slope_cm-1_per_GPa": 1.7, "kinetic_energy_and_motion": "O 66%, Al 33%"}, {"frequency_cm-1": 386, "symmetry": "Au", "allowed_in": "infrared", "gruneisen_parameter": 1.65, "slope_cm-1_per_GPa": 2.5, "kinetic_energy_and_motion": "Al 65%, O 34%"}, {"frequency_cm-1": 400, "symmetry": "Ag", "allowed_in": "Raman", "gruneisen_parameter": 1.3, "slope_cm-1_per_GPa": 2.0, "kinetic_energy_and_motion": "Al 75%, O 23%"}, {"frequency_cm-1": 409, "symmetry": "Eg", "allowed_in": "Raman", "gruneisen_parameter": 1.42, "slope_cm-1_per_GPa": 2.3, "kinetic_energy_and_motion": "Al 53%, O 44%"}, {"frequency_cm-1": 416, "symmetry": "Au", "allowed_in": "infrared", "gruneisen_parameter": 0.99, "slope_cm-1_per_GPa": 1.6, "kinetic_energy_and_motion": "O 51%, Al 47%"}, {"frequency_cm-1": 420, "symmetry": "Eu", "allowed_in": "infrared", "gruneisen_parameter": 1.32, "slope_cm-1_per_GPa": 2.2, "kinetic_energy_and_motion": "O 72%, Al 27%"}, {"frequency_cm-1": 426, "symmetry": "Au", "allowed_in": "infrared", "gruneisen_parameter": 1.24, "slope_cm-1_per_GPa": 2.1, "kinetic_energy_and_motion": "O 92%"}, {"frequency_cm-1": 434, "symmetry": "Eg", "allowed_in": "Raman", "gruneisen_parameter": 1.52, "slope_cm-1_per_GPa": 2.6, "kinetic_energy_and_motion": "O 57%, Al 41%"}, {"frequency_cm-1": 434, "symmetry": "Eu", "allowed_in": "infrared", "gruneisen_parameter": 1.09, "slope_cm-1_per_GPa": 1.9, "kinetic_energy_and_motion": "O 53%, Al 47%"}, {"frequency_cm-1": 439, "symmetry": "Eu", "allowed_in": "infrared", "gruneisen_parameter": 1.27, "slope_cm-1_per_GPa": 2.2, "kinetic_energy_and_motion": "O 70%, Al 30%"}, {"frequency_cm-1": 440, "symmetry": "Eg", "allowed_in": "Raman", "gruneisen_parameter": 1.49, "slope_cm-1_per_GPa": 2.6, "kinetic_energy_and_motion": "O 57%, Al 43%"}, {"frequency_cm-1": 444, "symmetry": "Ag", "allowed_in": "Raman", "gruneisen_parameter": 1.64, "slope_cm-1_per_GPa": 2.9, "kinetic_energy_and_motion": "O 58%, Al 41%"}, {"frequency_cm-1": 465, "symmetry": "Ag", "allowed_in": "Raman", "gruneisen_parameter": 1.81, "slope_cm-1_per_GPa": 3.3, "kinetic_energy_and_motion": "O 62%, Al 35%"}, {"frequency_cm-1": 465, "symmetry": "Eg", "allowed_in": "Raman", "gruneisen_parameter": 1.83, "slope_cm-1_per_GPa": 3.4, "kinetic_energy_and_motion": "O 62%, Al 37%"}, {"frequency_cm-1": 474, "symmetry": "Au", "allowed_in": "infrared", "gruneisen_parameter": 1.66, "slope_cm-1_per_GPa": 3.1, "kinetic_energy_and_motion": "O 99%; stretches Al–O"}, {"frequency_cm-1": 476, "symmetry": "Eu", "allowed_in": "infrared", "gruneisen_parameter": 1.64, "slope_cm-1_per_GPa": 3.1, "kinetic_energy_and_motion": "O 99%"}, {"frequency_cm-1": 486, "symmetry": "Eu", "allowed_in": "infrared", "gruneisen_parameter": 0.92, "slope_cm-1_per_GPa": 1.8, "kinetic_energy_and_motion": "O 77%, Al 23%"}, {"frequency_cm-1": 495, "symmetry": "Au", "allowed_in": "infrared", "gruneisen_parameter": 0.86, "slope_cm-1_per_GPa": 1.7, "kinetic_energy_and_motion": "O 74%, Al 26%"}, {"frequency_cm-1": 513, "symmetry": "Ag", "allowed_in": "Raman", "gruneisen_parameter": 1.95, "slope_cm-1_per_GPa": 3.9, "kinetic_energy_and_motion": "Al 53%, O 44%; stretches Al–O"}, {"frequency_cm-1": 527, "symmetry": "Eg", "allowed_in": "Raman", "gruneisen_parameter": 1.91, "slope_cm-1_per_GPa": 4.0, "kinetic_energy_and_motion": "Al 49%, O 49%; stretches Al–O"}, {"frequency_cm-1": 529, "symmetry": "Ag", "allowed_in": "Raman", "gruneisen_parameter": 1.14, "slope_cm-1_per_GPa": 2.4, "kinetic_energy_and_motion": "O 97%"}, {"frequency_cm-1": 537, "symmetry": "Ag", "allowed_in": "Raman", "gruneisen_parameter": 1.69, "slope_cm-1_per_GPa": 3.6, "kinetic_energy_and_motion": "O 88%; stretches Al–O"}, {"frequency_cm-1": 545, "symmetry": "Eg", "allowed_in": "Raman", "gruneisen_parameter": 1.89, "slope_cm-1_per_GPa": 4.1, "kinetic_energy_and_motion": "O 75%, Al 25%; stretches Al–O"}, {"frequency_cm-1": 552, "symmetry": "Eu", "allowed_in": "infrared", "gruneisen_parameter": 1.76, "slope_cm-1_per_GPa": 3.8, "kinetic_energy_and_motion": "O 82%, Al 15%; stretches Al–O"}, {"frequency_cm-1": 554, "symmetry": "Eu", "allowed_in": "infrared", "gruneisen_parameter": 1.88, "slope_cm-1_per_GPa": 4.1, "kinetic_energy_and_motion": "O 75%, Al 24%; stretches Al–O"}, {"frequency_cm-1": 559, "symmetry": "Eg", "allowed_in": "Raman", "gruneisen_parameter": 1.37, "slope_cm-1_per_GPa": 3.0, "kinetic_energy_and_motion": "Al 68%, O 30%"}, {"frequency_cm-1": 561, "symmetry": "Au", "allowed_in": "infrared", "gruneisen_parameter": 1.72, "slope_cm-1_per_GPa": 3.8, "kinetic_energy_and_motion": "O 86%; stretches Al–O"}, {"frequency_cm-1": 572, "symmetry": "Au", "allowed_in": "infrared", "gruneisen_parameter": 1.76, "slope_cm-1_per_GPa": 4.0, "kinetic_energy_and_motion": "O 74%, Al 25%; stretches Al–O"}, {"frequency_cm-1": 582, "symmetry": "Au", "allowed_in": "infrared", "gruneisen_parameter": 1.28, "slope_cm-1_per_GPa": 3.0, "kinetic_energy_and_motion": "Al 73%, O 25%; stretches Al–O"}, {"frequency_cm-1": 592, "symmetry": "Eu", "allowed_in": "infrared", "gruneisen_parameter": 1.56, "slope_cm-1_per_GPa": 3.6, "kinetic_energy_and_motion": "Al 65%, O 32%; stretches Al–O"}, {"frequency_cm-1": 604, "symmetry": "Au", "allowed_in": "infrared", "gruneisen_parameter": 1.61, "slope_cm-1_per_GPa": 3.8, "kinetic_energy_and_motion": "Al 64%, O 36%; stretches Al–O"}, {"frequency_cm-1": 605, "symmetry": "Ag", "allowed_in": "Raman", "gruneisen_parameter": 1.62, "slope_cm-1_per_GPa": 3.9, "kinetic_energy_and_motion": "O 87%; stretches Al–O"}, {"frequency_cm-1": 614, "symmetry": "Eg", "allowed_in": "Raman", "gruneisen_parameter": 1.86, "slope_cm-1_per_GPa": 4.5, "kinetic_energy_and_motion": "O 76%, Al 23%; stretches Al–O"}, {"frequency_cm-1": 620, "symmetry": "Eg", "allowed_in": "Raman", "gruneisen_parameter": 1.45, "slope_cm-1_per_GPa": 3.5, "kinetic_energy_and_motion": "O 82%, Al 17%; stretches Al–O"}, {"frequency_cm-1": 626, "symmetry": "Eu", "allowed_in": "infrared", "gruneisen_parameter": 1.43, "slope_cm-1_per_GPa": 3.5, "kinetic_energy_and_motion": "O 94%"}, {"frequency_cm-1": 628, "symmetry": "Ag", "allowed_in": "Raman", "gruneisen_parameter": 1.88, "slope_cm-1_per_GPa": 4.7, "kinetic_energy_and_motion": "O 77%, Al 23%; stretches Al–O"}, {"frequency_cm-1": 635, "symmetry": "Ag", "allowed_in": "Raman", "gruneisen_parameter": 1.49, "slope_cm-1_per_GPa": 3.7, "kinetic_energy_and_motion": "O 97%; stretches Al–O"}, {"frequency_cm-1": 653, "symmetry": "Eu", "allowed_in": "infrared", "gruneisen_parameter": 1.89, "slope_cm-1_per_GPa": 4.9, "kinetic_energy_and_motion": "O 89%; stretches Al–O"}, {"frequency_cm-1": 653, "symmetry": "Eg", "allowed_in": "Raman", "gruneisen_parameter": 1.24, "slope_cm-1_per_GPa": 3.2, "kinetic_energy_and_motion": "O 82%, Al 17%"}, {"frequency_cm-1": 653, "symmetry": "Au", "allowed_in": "infrared", "gruneisen_parameter": 1.92, "slope_cm-1_per_GPa": 5.0, "kinetic_energy_and_motion": "O 87%; stretches Al–O"}, {"frequency_cm-1": 656, "symmetry": "Ag", "allowed_in": "Raman", "gruneisen_parameter": 1.16, "slope_cm-1_per_GPa": 3.0, "kinetic_energy_and_motion": "O 76%, Al 24%"}, {"frequency_cm-1": 686, "symmetry": "Au", "allowed_in": "infrared", "gruneisen_parameter": 1.11, "slope_cm-1_per_GPa": 3.0, "kinetic_energy_and_motion": "O 85%"}, {"frequency_cm-1": 696, "symmetry": "Eu", "allowed_in": "infrared", "gruneisen_parameter": 1.07, "slope_cm-1_per_GPa": 3.0, "kinetic_energy_and_motion": "O 74%, Al 25%; stretches Al–O"}, {"frequency_cm-1": 704, "symmetry": "Au", "allowed_in": "infrared", "gruneisen_parameter": 0.98, "slope_cm-1_per_GPa": 2.7, "kinetic_energy_and_motion": "O 70%, Al 29%"}, {"frequency_cm-1": 741, "symmetry": "Eg", "allowed_in": "Raman", "gruneisen_parameter": 1.46, "slope_cm-1_per_GPa": 4.3, "kinetic_energy_and_motion": "O 89%; stretches Al–O"}, {"frequency_cm-1": 746, "symmetry": "Eu", "allowed_in": "infrared", "gruneisen_parameter": 1.47, "slope_cm-1_per_GPa": 4.3, "kinetic_energy_and_motion": "O 97%; stretches Al–O"}, {"frequency_cm-1": 746, "symmetry": "Eg", "allowed_in": "Raman", "gruneisen_parameter": 1.16, "slope_cm-1_per_GPa": 3.4, "kinetic_energy_and_motion": "O 77%, Al 21%; stretches Al–O"}, {"frequency_cm-1": 746, "symmetry": "Au", "allowed_in": "infrared", "gruneisen_parameter": 1.48, "slope_cm-1_per_GPa": 4.3, "kinetic_energy_and_motion": "O 97%; stretches Al–O"}, {"frequency_cm-1": 747, "symmetry": "Ag", "allowed_in": "Raman", "gruneisen_parameter": 1.16, "slope_cm-1_per_GPa": 3.4, "kinetic_energy_and_motion": "O 82%, Al 17%; stretches Al–O"}, {"frequency_cm-1": 752, "symmetry": "Ag", "allowed_in": "Raman", "gruneisen_parameter": 1.29, "slope_cm-1_per_GPa": 3.8, "kinetic_energy_and_motion": "O 92%; stretches Al–O"}, {"frequency_cm-1": 758, "symmetry": "Ag", "allowed_in": "Raman", "gruneisen_parameter": 1.11, "slope_cm-1_per_GPa": 3.3, "kinetic_energy_and_motion": "O 76%, Al 24%"}, {"frequency_cm-1": 764, "symmetry": "Eg", "allowed_in": "Raman", "gruneisen_parameter": 1.1, "slope_cm-1_per_GPa": 3.3, "kinetic_energy_and_motion": "O 79%, Al 21%"}, {"frequency_cm-1": 801, "symmetry": "Eu", "allowed_in": "infrared", "gruneisen_parameter": 1.15, "slope_cm-1_per_GPa": 3.6, "kinetic_energy_and_motion": "O 77%, Al 22%; stretches Al–O"}, {"frequency_cm-1": 802, "symmetry": "Au", "allowed_in": "infrared", "gruneisen_parameter": 1.15, "slope_cm-1_per_GPa": 3.6, "kinetic_energy_and_motion": "O 78%, Al 21%; stretches Al–O"}], "bulk_modulus_GPa": 254, "percent_change_of_axes_for_1_percent_of_volume": {"a": 0.32, "c": 0.36}}, "structure": {"cell": {"a": 9.575, "c": 13.056}, "sites": [["Ga", "6c", 0, 0, 0.1435], ["Al", "6c", 0, 0, 0.3511], ["Al", "18f", 0.0017, 0.5011, 0.1475], ["Al", "18f", 0.0024, 0.5004, 0.3514], ["O", "18f", 0.0005, 0.347, 0.7513], ["O", "18f", 0.0025, 0.1565, 0.2523], ["O", "18f", 0.0138, 0.179, 0.5833], ["O", "18f", 0.0139, 0.8276, 0.0815]], "relaxed_in": "r²SCAN", "starting_structure": "an ordered model of a disordered alloy, made by putting other elements into a structure from the Materials Project or the Crystallography Open Database and relaxing it with the learned potential PET-OMat"}, "ground_state": {"method": "r²SCAN", "program": "dft", "energy_above_hull_meV_per_atom": 8, "magnetic_order": "none"}, "notes_on_the_results": {"notes": ["A separate calculation of its harmonic spectrum, by frozen waves, found no imaginary mode at its own wavevectors."]}, "run_times": {"this_property": ["r²SCAN relaxation in a fixed cell, 5 runs (40 atoms, 112 k-points): from 11 s (1 step) to 24 s (4 steps) on 16 vCPUs (AMD EPYC), summing to 79 s.", "r²SCAN DFPT Γ-point phonons with their ground state, 3 runs (40 atoms, 32 k-points): 67 to 69 s each on 16 vCPUs (AMD EPYC), summing to 3.4 min.", "Together these used 76 vCPU-minutes."]}}